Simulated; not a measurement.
{"formula": "NaBaNpBr6", "space_group": "P-31c", "property": "relaxed structure and formation energy", "method": {"name": "r²SCAN+rVV10", "program": "dft", "known_error": "On compounds of Pa to Cm in our tests, with or without rVV10, it missed over 50 measured formation enthalpies by 0.07 to 0.08 eV per atom and 147 volumes by 2.2% on average."}, "notes": ["A learned potential took the relaxation's first steps, and DFT finished it. No distortion of lower symmetry was looked for, except any that an order of spins or orbitals brings, so the crystal may be unstable against one.", "The values with spin–orbit coupling rest on a further run, with no atom moved and the spins started along c. All the others leave it out. With Pa to Cm we haven't tested the coupling's effect on the formation energy against measurement, and it can differ much between functionals and between programs.", "The hull is built from a list of measured and predicted phases of these elements, in the same method. Most of those were relaxed by a learned potential and then loosely by DFT, which in a few left the potential's cell as it was.", "In our tests the cohesive energies of Th to Cm missed by up to 1 eV per atom.", "The formation energy is relative to bcc Na, bcc Ba, α-Np and solid Br₂.", "Our list of phases has no other structure of this formula, so none was compared.", "A partly filled 5f shell has several states in r²SCAN, and a calculation can end in one that is up to 0.1 eV per atom above the lowest, with another gap and another ranking of the magnetic orders.", "The moments on neptunium are the spins alone, without the orbital moment, which opposes the spin and is usually as large or larger. The real moments on neptunium, and their order, may be quite different, or they may vanish.", "Neptunium has no stable isotope, so this crystal is radioactive.", "With spin–orbit coupling a gap in r²SCAN+rVV10 is usually too narrow, so it needn't be nearer the real one than the gap without.", "r²SCAN+rVV10 can choose the wrong magnetic order, or give one to a crystal that really has none."], "caution": "Some of these results are doubtful; see the notes after them.", "values": {"formation_energy_eV_per_atom": -2.042, "energy_above_hull_meV_per_atom": 78, "cohesive_energy_eV_per_atom": 3.95, "band_gap_eV": 1.91, "gap_is_direct": false, "least_direct_gap_eV": 1.92, "density_g_per_cm3": 4.43, "volume_Å3_per_atom": 36.54, "magnetic_order": "ferromagnetic", "kind_of_order_is_decided_in_this_method": false, "net_moment_μB_per_formula_unit": 4.0, "formation_energy_with_spin_orbit_eV_per_atom": -2.012, "band_gap_with_spin_orbit_eV": 1.76, "dimensions_of_bonding": 3, "is_polar": false, "nearest_neighbours_Å": {"Np–Br": 2.9, "Na–Br": 2.92, "Ba–Br": 3.21}, "neighbours": {"Na": "6 Br at 2.92 Å [NaBr₆ octahedron, angles 84 to 94°]", "Ba": "6 Br at 3.21 Å [BaBr₆ octahedron]", "Np": "6 Br at 2.90 Å [NpBr₆ octahedron, angles 85 to 94°]", "Br": "1 Np at 2.90 Å, 1 Na at 2.92 Å and 1 Ba at 3.21 Å"}, "lowest_mixture_of_other_formulas": [{"formula": "NpBr3", "space_group": "P6_3/m", "share_of_atoms": 0.444, "formation_energy_eV_per_atom": -1.952, "structure_is_from": "the Materials Project"}, {"formula": "BaBr2", "space_group": "Pnma", "share_of_atoms": 0.333, "formation_energy_eV_per_atom": -2.556, "structure_is_from": "the Materials Project"}, {"formula": "NaBr", "space_group": "Fm-3m", "share_of_atoms": 0.222, "formation_energy_eV_per_atom": -1.8, "structure_is_from": "the Materials Project"}], "energy_above_that_mixture_meV_per_atom": 78}, "structure": {"cell": {"a": 7.46, "c": 13.649}, "sites": [["Na", "2c", "1/3", "2/3", 0.25], ["Ba", "2b", 0, 0, 0], ["Np", "2d", "2/3", "1/3", 0.25], ["Br", "12i", 0.0023, 0.3606, 0.6293]], "relaxed_in": "r²SCAN+rVV10", "before_relaxation": {"source": "a calculated one from the Alexandria database", "space_group": "P-31c", "cell": {"a": 7.599, "c": 13.971}, "sites": [["Na", "2c", "1/3", "2/3", 0.25], ["Ba", "2b", 0, 0, 0], ["Np", "2d", "2/3", "1/3", 0.25], ["Br", "12i", 0.0102, 0.36, 0.6327]]}}, "notes_on_the_results": {"notes": ["Through its 6 Br, Na shares edges with 3 Np, and corners with 6 Ba. Through its 6 Br, Ba shares corners with 6 Na and 6 Np. Through its 6 Br, Np shares edges with 3 Na, and corners with 6 Ba.", "The magnetic order is undecided, since the lowest states are too close to rank with confidence. The spins lie 7.4 Å or more apart and hardly couple, so they would be paramagnetic at all but the lowest temperatures.", "A distortion to a lower symmetry strains the crystal by up to 0.8% and shifts atoms by up to 0.03 Å, which is averaged out in the structure that is given.", "The band gap is indirect, from Γ to M. Both edges of the gap belong to the majority spin. The least direct gap within one spin lies at Γ. r²SCAN puts the filled 5f levels of neptunium too high and the empty ones too low, so the real gap may be much wider than r²SCAN's, as it was by 1.5 to 2 eV in our tests of three dioxides."]}, "run_times": {"relaxation_and_ground_state": ["The learned potential PET-OMat, first guess at the structure, which DFT may not use (18 atoms): 10 s on 4 vCPUs (AMD EPYC).", "r²SCAN+rVV10 single point (18 atoms, 18 k-points, spin-polarised): 84 s on 4 vCPUs (Intel Xeon).", "r²SCAN+rVV10 single point, 20 runs (spin-polarised): from 19 s (18 atoms, 4×4×4 k-mesh, light settings) to 7.2 min (18 atoms, 60 k-points) on 16 vCPUs, summing to 26 min.", "r²SCAN+rVV10 single point (36 atoms, 45 k-points, spin-polarised): 19 min on 32 vCPUs (Intel Xeon).", "r²SCAN+rVV10 relaxation, 6 runs (spin-polarised): from 2.1 min (18 atoms, 196 k-points, 2 steps) to 12 min (36 atoms, 12 k-points, 6 steps) on 16 vCPUs (Intel Xeon), summing to 41 min.", "r²SCAN+rVV10 relaxation, 4 runs (36 atoms, spin-polarised): from 14 min (9 k-points, 8 steps) to 63 min (45 k-points, 6 steps) on 32 vCPUs (Intel Xeon), summing to 2.3 h.", "r²SCAN+rVV10 relaxation, with its SCF unconverged (36 atoms, 9 k-points, spin-polarised, 3 steps): 7.4 min on 16 vCPUs (Intel Xeon).", "r²SCAN+rVV10 single point with band energies, 3 runs (18 atoms, spin-polarised): from 77 s (12 k-points, bands at 13 k-points) to 3.5 min (60 k-points, bands at 23 k-points) on 16 vCPUs (Intel Xeon), summing to 7.2 min.", "r²SCAN+rVV10+SOC single point with band energies, 2 runs (18 atoms, 12 k-points): 22 min (bands at 13 k-points) and 32 min (with a search for the band edges over many further k-points) on 16 vCPUs (Intel Xeon).", "Together these used 121 vCPU-hours."]}}